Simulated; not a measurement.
{"formula": "MgZn2N2", "space_group": "P-3m1", "property": "doping limits", "method": {"name": "r²SCAN supercells of the charged native defects, at one k-point, corrected for their size, and set against HSE06's band edges", "program": "VASP 6.6.1, with our DFT code for the band edges and the permittivity, and pydefect 0.10.1 for the correction", "known_error": "Where two crystals' limits differed by 0.75 eV or more, the one with the lower value had reached the higher measured carrier density in 26 of 26 p-type pairs, mostly against three oxides, and 36 of 47 n-type ones, and in wide gaps the limits can be too hopeful by 0.7 eV or more."}, "notes": ["The limits are from vacancies of Mg, Zn and N; interstitial Mg, Zn and N; the antisites N on Mg, N on Zn, Mg on N and Zn on N. Net charges are in brackets, with any spin. With its electrons paired, each is taken at its usual charges, or, if it has none, at growing charges of both signs, up to one that is too great for it, and beyond 4 only as far as its ions' full charges lead. Unpaired electrons are tried where one of those states has a level for them. A listed state needn't be the defect's stable one anywhere in the gap, and at a high charge may include carriers that the host traps beside it. The supercell has 90 atoms, and its images lie 9.9 Å apart. There, at one mean-value k-point, away from Γ, VASP relaxed 98 defect structures with PBEsol, and then, with r²SCAN, each defect's best at each charge that it held. A relaxation stops, often at its first step in the second functional, once it is predicted to gain under 4 meV more in the first or 8 meV in the second, and that gain is counted. One that runs out of steps may have up to 50 meV left. The size correction (after Kumagai and Oba) uses a static permittivity of 18 to 59 by axis.", "A limit is the Fermi level at which the first of these native defects costs nothing, and says nothing of whether a dopant dissolves or is shallow."], "caution": "Some of these results are doubtful; see the notes after them.", "structure": {"cell": {"a": 3.309, "c": 5.73}, "sites": [["Mg", "1a", 0, 0, 0], ["Zn", "2d", "1/3", "2/3", 0.3476], ["N", "2d", "1/3", "2/3", 0.7665]], "relaxed_in": "r²SCAN", "starting_structure": "a calculated one from the Alexandria database"}, "values": {"host_band_gap_eV": 1.45, "p_type_limit_above_valence_band_eV": 0.21, "n_type_limit_below_conduction_band_eV": 0.23, "growth_for_these_limits": "the one that needs the least gas"}, "ground_state": {"method": "r²SCAN", "program": "our DFT code", "energy_above_hull_meV_per_atom": 30, "magnetic_order": "none"}, "notes_on_the_results": {"notes": ["Aligned by the mean electrostatic potential, HSE06's valence-band top lies 0.64 eV below r²SCAN's, and its conduction-band bottom 0.10 eV above r²SCAN's, whose gap is 0.71 eV with the supercell's settings. The chemical potentials are bounded by the crystal's competing phases, calculated in our DFT code with r²SCAN at 0 K, and by N₂ at 1000 K and 1 bar, with free energies from CODATA and the NIST-JANAF tables. Any lower form of its own formula is ignored. These energies put the crystal 30 meV per atom above its competing phases of other formulas, so it is taken as level with them, which narrows the chemical potentials' range or fixes them.", "p-type limit: 0.21 eV, counted from the valence-band top into the gap. With the Fermi level there, the N vacancy (+) costs nothing. By HSE06's edges that is too near the edge to tell whether p-type doping is hindered. This is with chemical potentials, counted from the elements at 0 K, of −1.62 eV for Mg, 0.00 eV for Zn and −0.07 eV for N, in equilibrium with elemental Zn, solid Zn₃N₂ from the Materials Project and solid Mg₃Zn₃N₄ from our own calculations. By these energies the crystal can't form from N₂ at 1000 K and 1 bar (−1.03 eV for N), so the growth that needs the least of that gas is taken, whether or not it is the best. For p-type doping it is usually the worst.", "In that growth, with the Fermi level at the valence-band top, the formation energies, in the order in which the donors would pin it, are −0.21 eV for the N vacancy (+), 0.79 eV for Zn on N (3+), 0.90 eV for interstitial Zn (2+), 1.59 eV for N on Zn (3+), 1.18 eV for interstitial N (2+, spin 1/2), 1.30 eV for interstitial Mg (2+), 2.05 eV for Mg on N (3+), 1.89 eV for Zn on N (2+, spin 1/2), 2.68 eV for N on Zn (2+, spin 1/2), 1.64 eV for interstitial N (+, spin 1), 2.68 eV for N on Zn (+), 2.83 eV for N on Mg (+), 3.16 eV for Zn on N (+) and 5.33 eV for Mg on N (+). Around the N vacancy (+), its 4 nearest Zn (at first 2.02 to 2.40 Å away) move about 0.1 Å inwards, and its 3 nearest Mg (at first 2.33 Å away) move about 0.2 Å outwards.", "n-type limit: 0.23 eV, counted from the conduction-band bottom into the gap. With the Fermi level there, the Mg vacancy (2−) costs nothing. By HSE06's edges that is too near the edge to tell whether n-type doping is hindered. This is in the same growth. The limit depends on how stable solid Mg₃Zn₃N₄ really is, for which only a predicted structure was used.", "In that growth, with the Fermi level at the conduction-band bottom, the formation energies, in the order in which the acceptors would pin it, are −0.46 eV for the Mg vacancy (2−), −0.03 eV for the Zn vacancy (2−), 2.80 eV for N on Zn (3−), 3.29 eV for N on Mg (3−), 2.32 eV for N on Zn (2−, spin 1/2), 6.07 eV for N on Mg (5−), 3.95 eV for the N vacancy (3−), 5.42 eV for N on Mg (4−, spin 1/2), 2.84 eV for N on Mg (2−, spin 1/2), 4.60 eV for interstitial N (3−), 4.24 eV for interstitial N (2−, spin 1/2), 2.28 eV for N on Zn (−, spin 1), 2.36 eV for the N vacancy (−), 7.25 eV for Zn on N (3−), 2.68 eV for N on Mg (−, spin 1), 2.90 eV for interstitial N (−), 6.04 eV for Zn on N (2−, spin 1/2) and 5.21 eV for Zn on N (−). Where a defect costs more at a greater charge, by these energies it never takes that charge with the Fermi level in the gap. For Mg on N (−) and Mg on N (3−) there is only a rough estimate from PBEsol, by which each would pin the Fermi level later. Around the Mg vacancy (2−), its 6 nearest N (at first 2.33 Å away) move about 0.15 Å outwards, and its 6 nearest Zn (at first 2.76 Å away) move about 0.45 Å inwards.", "The N vacancy (3+), the N vacancy (2+), interstitial N (3+), N on Mg (3+), N on Mg (2+), Mg on N (5+), Mg on N (4+), Zn on N (5+) and Zn on N (4+) are left out, since each doesn't hold that charge here, and takes electrons from the valence band or from distant atoms. Mg on N (2+), the N vacancy (2−), N on Zn (5−) and N on Zn (4−) are left out, since each doesn't hold that charge here, and gives electrons to the conduction band or to distant atoms. Whether a defect holds a charge was tested only in PBEsol or r²SCAN, so a state that is left out might be held with the Fermi level between r²SCAN's band edge and HSE06's. The p-type limit lies beyond r²SCAN's own band edge, so such a state could pin the Fermi level sooner.", "The remaining notes are on the crystal's structure and ground state.", "At its size, the gap in r²SCAN is typically 20 to 40% too narrow, by our tests, and can be under half the real one."]}, "run_times": {"this_property": ["Our DFT code, r²SCAN single point (5 atoms, 196 k-points): 4 s on 4 vCPUs (AMD EPYC).", "Our DFT code, HSE06 single point (5 atoms, 320 k-points): 12 s on 16 vCPUs (AMD EPYC).", "Our DFT code, r²SCAN single point with band energies (5 atoms, 375 k-points, bands at 4 k-points): 5 s on 4 vCPUs (AMD EPYC).", "Our DFT code, r²SCAN DFPT Γ-point phonons, permittivity and Born charges with their ground state (5 atoms, 847 k-points, further k-points of its own for the field's response): 34 s on 4 vCPUs (Intel Xeon 6975P-C).", "pydefect, finite-size charge corrections, 135 runs: 2 to 4 s each on 4 vCPUs, summing to 5.5 min.", "Its runs, timed or not, include those on the perfect crystal, and any on an element, but not those behind its hull of competing phases."]}}